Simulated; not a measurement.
{"material": "amorphous SiO₂/largely crystalline HfO₂ with an oxide layer of 75% Be and 25% Ce", "family": "dipole layers between amorphous silica and largely crystalline hafnia", "design": {"dopant": "Be", "codopant": "Ce", "share": 25}, "added_cations_1e14_per_cm2": {"Be": 5.44, "Ce": 1.81}, "method": "Learned potentials made this structure. NEP89 quenched the two films, and PET-MAD relaxed them, and then, with every mass set to 25 u, melted the middle of the stack at 5000 K, held it at 3200 K for 4.5 ps, cooled it to 1400 K in 9 ps and then to 100 K, and relaxed it. r²SCAN at 500 eV (PAW, Γ point, dipole correction) then relaxed it for up to 12 steps, towards 0.12 eV/Å. Atoms tagged 0 stayed where the potentials put them, and those tagged 2 moved as one body. The undoped stacks' and crystalline oxides' values were calculated beforehand in the DFT code, with the same PAW files. A threshold shift is the vacuum step of a blank, which is the same stack with a layer of HfO₂, less this stack's.", "check_against_measurements": "This method missed its check: for six elements, differences between mean shifts were 0.32 V off, where 0.25 was allowed and predicting no change gives 0.44. That supports a large change's direction, and not its size. The other quantities are unchecked. No measured shift was compared for Be. No measured shift was compared for Ce.", "limits": "There is no silicon channel, gate metal or fixed charge, and the layer was put at the interface by hand. The potentials have no explicit long-range electrostatics. PET-MAD's energies favour large dipoles more than r²SCAN's do, so it probably exaggerates differences between layers. The slab's free faces can set its gap. The melt's height is fixed by an assumed volume for each oxide, which the added thickness mostly repeats.", "note": "This is one small glass. Its step scatters from glass to glass by 0.6 to 1.2 V, depending on the layer, so only the mean of many is a prediction. A state's shares are as the DFT code divides it among the atoms, and another division would give other shares.", "zero_of_the_shifts": "The blank only adds HfO₂ to HfO₂, which should shift nothing, yet its vacuum step lies 0.26 ± 0.05 V from that of the stack with no layer, for an unknown cause. So the zero of these shifts is unsure by about that much, and those from the blank were mostly more negative than the measured ones. This layer's mean shift is negative from the blank and positive from the stack with no layer, so the calculation doesn't show which way it moves a threshold.", "threshold_shift_of_all_cells_V": {"mean": -0.1, "standard_error": 0.067, "cells": 124, "mean_from_the_stack_with_no_layer": 0.153}, "r2SCAN": {"vacuum_step_hafnia_less_silica_eV": -1.518, "slab_gap_eV": 1.778, "highest_filled_state_shares": {"Si": 0.03, "O": 0.95, "Hf": 0.0, "Be": 0.02, "Ce": 0.0}, "lowest_empty_state_shares": {"Si": 0.0, "O": 0.03, "Hf": 0.0, "Be": 0.0, "Ce": 0.97}, "threshold_shift_V": -0.008, "largest_force_left_eV_per_angstrom": 0.111, "dopants": {"Be": {"effective_coordination_number": 3.22, "oxygen_bond_angstrom": 1.593, "share_of_its_oxygens_on_Si": 0.4, "share_of_its_oxygens_on_Hf": 0.53}, "Ce": {"effective_coordination_number": 4.78, "oxygen_bond_angstrom": 2.216, "share_of_its_oxygens_on_Si": 0.3, "share_of_its_oxygens_on_Hf": 0.5}}, "Si_O_Si_bridges": 43, "oxygens_on_one_Si": 10, "O_O_bonds": 0}, "structure_from_the_learned_potentials": {"cell_angstrom": [10.5, 10.5, 28.0], "elements": "Si Si O O Si O Si O Si Si O O O O O O Si O O Si O O Si O O O O O Si O O O O Si O O Si Si O O Si O Si Si O O Si Si O O O O O O Si O O O O O O O Si O O Si O Si Si O O Si O O O Hf Hf O Hf Hf O Hf Hf O O O O O O Hf O O O O O O O O O Hf Hf O O O Hf Hf O O O Hf O O O O Hf O Hf O O Hf Hf O Hf Hf Hf Hf O O O O O Hf O Hf O O O O O Hf O O O Hf Be O O O O Ce O O O Be O Be Be Ce O Be O Be", "tags": "101011110001111000100001101100000001100111100011101010011100011000010001112212221112122122111221222121121112122221211122121121211122221121211122111111111111111111", "positions_angstrom": [[0.421, 4.065, 11.914], [3.743, 7.962, 6.163], [0.68, 7.426, 17.277], [6.683, 7.696, 8.058], [8.989, 6.499, 11.927], [1.187, 7.746, 9.521], [6.131, 9.685, 12.132], [2.725, 5.629, 9.233], [7.82, 4.75, 7.216], [2.595, 2.684, 7.492], [5.491, 1.182, 6.329], [1.999, 1.107, 13.153], [4.708, 5.787, 12.585], [5.556, 8.193, 12.613], [5.786, 9.91, 10.543], [7.615, 5.301, 8.734], [2.109, 6.927, 8.472], [10.08, 1.79, 8.328], [6.003, 6.8, 10.414], [6.416, 6.373, 8.942], [4.412, 10.348, 8.291], [3.906, 3.559, 7.811], [4.159, 0.345, 6.755], [7.746, 9.54, 12.182], [2.197, 7.862, 14.501], [9.396, 4.462, 7.052], [10.085, 9.815, 15.131], [4.3, 1.501, 10.497], [6.806, 7.455, 6.446], [1.114, 6.364, 7.34], [6.284, 1.548, 8.825], [2.072, 2.208, 8.928], [2.573, 7.153, 5.31], [4.028, 4.717, 8.932], [5.128, 5.672, 8.279], [0.386, 3.684, 10.308], [10.077, 8.005, 9.569], [6.64, 1.864, 7.26], [7.368, 5.939, 6.19], [1.757, 4.641, 12.659], [0.634, 1.234, 12.361], [9.774, 5.156, 12.338], [9.313, 9.366, 12.019], [9.496, 8.738, 6.518], [3.752, 9.564, 5.863], [1.523, 3.654, 6.819], [9.671, 0.671, 15.82], [0.598, 2.214, 9.558], [4.571, 4.077, 10.329], [0.493, 5.216, 5.123], [7.458, 6.328, 12.401], [6.892, 3.44, 6.983], [10.422, 2.695, 12.655], [9.544, 8.254, 8.079], [1.056, 6.641, 5.748], [9.276, 6.803, 10.348], [9.645, 7.849, 12.689], [0.682, 1.133, 10.736], [3.296, 7.754, 7.727], [2.926, 1.389, 6.601], [8.011, 1.134, 6.863], [9.77, 9.304, 10.471], [4.802, 2.803, 11.343], [10.473, 7.84, 5.565], [5.292, 7.533, 5.83], [9.605, 1.288, 6.834], [10.063, 10.273, 6.453], [5.199, 0.548, 9.549], [0.107, 3.94, 6.115], [7.954, 8.522, 5.976], [10.096, 2.412, 5.726], [5.909, 6.691, 12.01], [0.339, 1.081, 16.909], [3.549, 2.089, 15.206], [1.853, 4.063, 21.06], [8.572, 0.562, 22.442], [7.184, 2.236, 16.644], [4.571, 7.568, 20.867], [3.326, 0.564, 22.452], [5.987, 2.314, 21.342], [3.79, 3.05, 12.633], [2.06, 2.29, 16.561], [9.854, 4.153, 15.444], [9.823, 4.066, 20.856], [8.337, 2.289, 18.579], [9.822, 0.565, 20.86], [4.622, 2.318, 22.818], [5.822, 9.298, 19.245], [4.572, 0.568, 20.864], [0.739, 5.814, 21.342], [8.126, 4.102, 16.754], [9.04, 2.101, 15.294], [3.423, 6.785, 16.894], [9.821, 7.566, 20.857], [1.852, 7.566, 21.062], [8.609, 9.366, 19.044], [9.87, 2.317, 22.816], [7.43, 9.315, 22.866], [7.429, 5.81, 22.871], [7.152, 9.322, 17.667], [5.987, 9.314, 21.344], [5.966, 0.514, 17.274], [5.975, 7.732, 17.203], [2.179, 2.315, 22.877], [9.733, 7.582, 18.67], [9.743, 0.717, 18.778], [0.21, 4.102, 17.266], [2.18, 9.315, 22.876], [0.682, 9.602, 19.09], [3.324, 7.564, 22.454], [7.101, 0.564, 21.05], [4.572, 4.072, 20.866], [1.852, 0.564, 21.064], [2.753, 0.85, 17.945], [0.739, 2.314, 21.345], [2.828, 3.801, 17.569], [7.484, 6.158, 16.596], [5.307, 2.306, 19.283], [9.871, 9.311, 22.816], [8.576, 7.561, 22.443], [9.415, 4.035, 18.791], [7.428, 2.312, 22.865], [4.582, 0.447, 18.753], [4.448, 7.4, 18.631], [0.738, 9.314, 21.345], [1.777, 5.683, 17.614], [7.102, 4.064, 21.052], [3.198, 5.784, 19.097], [0.978, 5.564, 15.334], [0.344, 2.349, 19.289], [7.098, 7.562, 21.058], [3.324, 4.064, 22.453], [9.87, 5.812, 22.813], [8.575, 4.062, 22.441], [0.475, 5.796, 19.236], [5.428, 3.361, 16.926], [4.621, 5.815, 22.828], [8.534, 7.939, 16.907], [2.178, 5.815, 22.873], [4.557, 4.134, 18.704], [6.004, 5.962, 15.291], [8.529, 5.922, 18.533], [4.623, 9.317, 22.822], [5.984, 5.812, 21.349], [3.547, 4.628, 12.928], [6.24, 2.296, 14.836], [8.942, 5.96, 15.184], [8.432, 0.342, 16.88], [6.226, 2.622, 12.043], [4.199, 6.858, 14.814], [3.364, 4.897, 14.504], [5.755, 5.714, 19.067], [3.359, 9.128, 18.713], [6.162, 1.758, 13.332], [10.103, 0.042, 12.741], [2.088, 9.947, 18.494], [3.104, 1.999, 13.643], [0.25, 7.7, 15.039], [5.673, 0.303, 13.155], [1.836, 4.59, 14.381], [1.152, 3.192, 14.994], [4.914, 2.799, 15.518]]}, "structure_after_r2SCAN": {"cell_angstrom": [10.5, 10.5, 28.0], "elements": "Si Si O O Si O Si O Si Si O O O O O O Si O O Si O O Si O O O O O Si O O O O Si O O Si Si O O Si O Si Si O O Si Si O O O O O O Si O O O O O O O Si O O Si O Si Si O O Si O O O Hf Hf O Hf Hf O Hf Hf O O O O O O Hf O O O O O O O O O Hf Hf O O O Hf Hf O O O Hf O O O O Hf O Hf O O Hf Hf O Hf Hf Hf Hf O O O O O Hf O Hf O O O O O Hf O O O Hf Be O O O O Ce O O O Be O Be Be Ce O Be O Be", "tags": "101011110001111000100001101100000001100111100011101010011100011000010001112212221112122122111221222121121112122221211122121121211122221121211122111111111111111111", "positions_angstrom": [[0.396, 4.063, 11.878], [3.743, 7.962, 6.163], [0.532, 7.612, 17.151], [6.683, 7.696, 8.058], [8.964, 6.483, 11.91], [1.188, 7.744, 9.526], [6.117, 9.705, 12.128], [2.723, 5.628, 9.231], [7.82, 4.75, 7.216], [2.595, 2.684, 7.492], [5.491, 1.182, 6.329], [1.969, 1.111, 13.139], [4.648, 5.821, 12.511], [5.537, 8.213, 12.598], [5.774, 9.936, 10.548], [7.615, 5.301, 8.734], [2.109, 6.927, 8.472], [10.08, 1.79, 8.328], [6.01, 6.837, 10.403], [6.416, 6.373, 8.942], [4.412, 10.348, 8.291], [3.906, 3.559, 7.811], [4.159, 0.345, 6.755], [7.728, 9.544, 12.173], [2.118, 8.001, 14.326], [9.396, 4.462, 7.052], [9.917, 9.974, 15.062], [4.258, 1.503, 10.473], [6.806, 7.455, 6.446], [1.114, 6.364, 7.34], [6.284, 1.548, 8.825], [2.072, 2.208, 8.928], [2.573, 7.153, 5.31], [4.028, 4.717, 8.932], [5.128, 5.672, 8.279], [0.356, 3.695, 10.275], [10.077, 7.986, 9.558], [6.64, 1.864, 7.26], [7.368, 5.939, 6.19], [1.732, 4.679, 12.577], [0.624, 1.226, 12.314], [9.736, 5.138, 12.373], [9.284, 9.368, 11.97], [9.496, 8.738, 6.518], [3.752, 9.564, 5.863], [1.523, 3.654, 6.819], [9.484, 0.851, 15.695], [0.595, 2.223, 9.541], [4.564, 4.083, 10.322], [0.493, 5.216, 5.123], [7.432, 6.316, 12.374], [6.892, 3.44, 6.983], [10.403, 2.678, 12.583], [9.544, 8.254, 8.079], [1.056, 6.641, 5.748], [9.289, 6.769, 10.338], [9.607, 7.853, 12.646], [0.691, 1.121, 10.698], [3.296, 7.754, 7.727], [2.926, 1.389, 6.601], [8.011, 1.134, 6.863], [9.728, 9.291, 10.43], [4.767, 2.803, 11.316], [10.473, 7.84, 5.565], [5.292, 7.533, 5.83], [9.605, 1.288, 6.834], [10.063, 10.273, 6.453], [5.187, 0.56, 9.543], [0.107, 3.94, 6.115], [7.954, 8.522, 5.976], [10.096, 2.412, 5.726], [5.882, 6.706, 11.994], [0.135, 1.268, 16.795], [3.391, 2.222, 15.189], [1.632, 4.248, 20.92], [8.352, 0.747, 22.302], [7.014, 2.44, 16.519], [4.351, 7.753, 20.727], [3.105, 0.75, 22.312], [5.766, 2.499, 21.202], [3.758, 3.064, 12.607], [1.862, 2.467, 16.494], [9.73, 4.336, 15.289], [9.603, 4.252, 20.716], [8.151, 2.492, 18.433], [9.602, 0.75, 20.72], [4.401, 2.503, 22.678], [5.619, 9.482, 19.097], [4.351, 0.753, 20.724], [0.519, 6.0, 21.202], [7.988, 4.303, 16.578], [8.883, 2.283, 15.145], [3.281, 6.947, 16.755], [9.6, 7.751, 20.717], [1.632, 7.751, 20.922], [8.402, 9.563, 18.913], [9.65, 2.502, 22.676], [7.21, 9.5, 22.726], [7.209, 5.995, 22.731], [6.962, 9.51, 17.523], [5.766, 9.5, 21.204], [5.776, 0.712, 17.148], [5.826, 7.891, 17.071], [1.959, 2.5, 22.737], [9.556, 7.784, 18.524], [9.536, 0.907, 18.644], [0.058, 4.254, 17.125], [1.96, 9.5, 22.736], [0.484, 9.78, 18.95], [3.104, 7.75, 22.314], [6.881, 0.749, 20.91], [4.351, 4.257, 20.726], [1.631, 0.75, 20.924], [2.544, 1.029, 17.857], [0.519, 2.499, 21.206], [2.657, 3.983, 17.468], [7.368, 6.363, 16.435], [5.117, 2.489, 19.143], [9.651, 9.496, 22.676], [8.355, 7.746, 22.303], [9.244, 4.233, 18.64], [7.208, 2.497, 22.725], [4.389, 0.632, 18.61], [4.276, 7.587, 18.484], [0.518, 9.499, 21.205], [1.617, 5.857, 17.489], [6.882, 4.25, 20.912], [3.011, 5.994, 18.974], [0.918, 5.72, 15.234], [0.149, 2.533, 19.148], [6.878, 7.747, 20.918], [3.104, 4.249, 22.313], [9.65, 5.997, 22.673], [8.354, 4.247, 22.301], [0.276, 5.967, 19.091], [5.279, 3.597, 16.803], [4.401, 6.0, 22.688], [8.382, 8.145, 16.781], [1.958, 6.0, 22.733], [4.377, 4.325, 18.575], [5.949, 6.181, 15.08], [8.351, 6.115, 18.381], [4.403, 9.502, 22.682], [5.764, 5.997, 21.209], [3.527, 4.659, 12.888], [6.047, 2.454, 14.733], [8.889, 6.182, 15.08], [8.232, 0.538, 16.738], [6.201, 2.61, 11.979], [4.073, 6.992, 14.682], [3.318, 4.946, 14.449], [5.565, 5.9, 18.962], [3.163, 9.295, 18.553], [6.082, 1.803, 13.291], [10.11, 0.02, 12.68], [1.899, 10.125, 18.38], [3.025, 2.061, 13.631], [0.172, 7.873, 14.93], [5.678, 0.311, 13.176], [1.774, 4.703, 14.306], [1.014, 3.347, 14.878], [4.733, 3.007, 15.42]]}, "run_times": ["melt and quench of 2 cells with the learned potential PET-MAD, 64 runs (162 atoms): 1,854 to 4,591 s each on 4 vCPUs (AMD EPYC, Intel Xeon).", "r²SCAN relaxation, 128 runs (162 atoms): 320 to 6,192 s each on 16 vCPUs (AMD EPYC, Intel Xeon).", "HSE06 single point, 4 runs (162 atoms): 455 to 1,738 s each on 16 vCPUs (AMD EPYC, Intel Xeon)."]}